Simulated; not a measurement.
{"what": "The passage of one K atom through graphene with a divacancy rebuilt as three pentagons and three heptagons.", "series": ["Metals through graphene with a divacancy rebuilt as three pentagons and three heptagons (the metal changes)", "K through openings in graphene (the opening changes)"], "method": "Plane-wave PAW DFT in our DFT code, with a smooth cutoff about 390 eV, Gaussian smearing of 0.05 eV, a dipole correction and a search for lower electronic states at each minimum and top. Structures, and every value that names no other method, are from r²SCAN+rVV10 on a shifted 2×2 k-mesh, at its own lattice constant. The values of HSE06+rVV10, rev-vdW-DF2, RPBE are single points at those structures, and not their own minima or saddles. HSE06's rVV10 has our DFT code's own fitted damping. RPBE has no dispersion. Each value under energies includes the change that r²SCAN+rVV10 gave on a shifted 4×4 k-mesh. The periodic cell is neutral, with one guest, and the sheet free-standing, with no substrate, metal film or field. Energies are static, with no zero-point or thermal terms, and with collinear spin and no spin–orbit coupling.", "search": "The learned potential PET-MAD-S 1.6 proposed the structures: it dropped the atom on up to ten spots of each face (or of one, where they're alike) and put it at 16 random places in the sheet, all within 2.3 Å of the defect's middle, and relaxed 11 ways through, of which 2 had their minima relaxed in DFT. The minima and tops given here were then relaxed in r²SCAN+rVV10, with every atom free and the cell fixed, the tops by a climbing elastic band. The atom was also dropped into the widest channel in r²SCAN+rVV10 itself. The path is the lowest over all those hops, which may be joined through copies by symmetry. Hops that looked far lower than the highest weren't climbed. No path was tried on which the atom stays behind in place of one of the sheet's, so a lower route may exist.", "lab_check": "The barriers are unchecked, as we found no measured one for a metal's passage through a known opening. Against related measurements, mostly on supported sheets or bulk crystals, r²SCAN+rVV10 missed two of our marks. Taking a top under the free atom's energy plus 0.3 eV as passable, it gave 4 of 5 reported outcomes (3 of them inferred with DFT's help), but not the only one that was blocked, Au at bilayer silica. For K on graphene it gave a binding 46% (0.46 eV) stronger, and a height just over 7% lower, than those on graphite, against marks of 25% and 7%. It met our marks on 6 bond lengths in graphene's holes (1.2% off on average; 4 are EXAFS fits of N-doped carbon powders) and on adatoms' sites and magnetism (5 of 6 right, but not Co's site).", "known_errors": "The search can miss a lower path or minimum. A second one, with other random starts and twice the effort, moved 5 of 58 random cases' barriers by over 0.1 eV: one down by 0.4 eV (53%), and four up by 8 to 14%. Another learned potential led DFT to a barrier over 0.1 eV lower in 2 of 27 (by 4 to 5%), and to such a deeper minimum in 1 of 28 (by 7% of its binding). Cells about twice as large moved 10 barriers by 0.05 eV on average (1.5% of their mean, but 45% of the smallest), and their binding energies by up to 7%, though the cases that depend most on the k-mesh weren't among them. In 4 cases VASP, on the same structures, differed by up to 0.02 eV in the barrier (at most 8%) and up to 0.13 eV in the binding energy (29% of that one).", "definitions": "A minimum counts if the guest has pulled none of the sheet's atoms from its place and lies within 3.1 Å of the defect's axis, or else only where no other was found. A landing is the lowest such one that an atom dropped from that side relaxed into, which can lie within the sheet, or at which the proposed paths stopped at over 0.5 Å from the middle on that side, if the way from there has the same top. A barrier is the path's top over that landing, so it leaves out the energy to get away again afterwards. The binding energy is the free atom's and the empty sheet's, less that of the deepest minimum that counts, which needn't lie on the path. A height is over the sheet's middle plane, as that lies about the atom. The solid metal is bcc K.", "empty_sheet": {"cell": "C70", "unstrained_lattice_constant_A": 2.455, "faces_are_alike": true, "widest_straight_channel_radius_to_the_nuclei_A": 1.59, "buckling_A": 0.01, "cell_moment_muB": {"r²SCAN+rVV10": 0.0, "HSE06+rVV10": 0.0, "rev-vdW-DF2": 0.0, "RPBE": 0.0}, "about_the_moments": "On the finer k-mesh r²SCAN+rVV10 gives the cell 0.72 μB, so these moments, and the splitting of any levels, come partly from the coarser one.", "work_function_of_the_upper_face_eV": 4.74, "about": "This is the lowest form that was found from starts near the plain cut. One whose atoms have hopped to other sites could be lower."}, "free_atom_moment_muB": {"r²SCAN+rVV10": 1.0, "HSE06+rVV10": 1.0, "rev-vdW-DF2": 1.0, "RPBE": 1.0}, "energies": {"barrier_from_above_eV": {"r²SCAN+rVV10": 11.99, "HSE06+rVV10": 12.34, "rev-vdW-DF2": 11.89, "RPBE": 11.93}, "binding_energy_eV": {"r²SCAN+rVV10": 2.66, "HSE06+rVV10": 2.68, "rev-vdW-DF2": 2.37, "RPBE": 2.0}, "top_over_the_free_atom_eV": {"r²SCAN+rVV10": 9.32, "HSE06+rVV10": 9.66, "rev-vdW-DF2": 9.52, "RPBE": 9.93}, "deepest_minimum_over_the_solid_metal_eV": {"r²SCAN+rVV10": -1.74}, "top_over_the_solid_metal_eV": {"r²SCAN+rVV10": 10.25}, "deepest_minimum_over_an_adatom_on_the_perfect_sheet_eV": {"r²SCAN+rVV10": -1.21, "HSE06+rVV10": -1.34, "rev-vdW-DF2": -1.12, "RPBE": -1.11}, "top_over_an_adatom_on_the_perfect_sheet_eV": {"r²SCAN+rVV10": 10.78, "HSE06+rVV10": 11.0, "rev-vdW-DF2": 10.76, "RPBE": 10.82}}, "agreement": {"barrier_from_above": "The 4 functionals span 0.45 eV (4% of r²SCAN+rVV10's value), and agree on the sign.", "binding_energy": "The 4 functionals span 0.68 eV (26% of r²SCAN+rVV10's value), and agree on the sign.", "top_over_the_free_atom": "The 4 functionals span 0.61 eV (7% of r²SCAN+rVV10's value), and agree on the sign."}, "rates": {"about": "log₁₀ of the passages a second of an atom at the upper landing, by Arrhenius's law with an assumed, and not calculated, attempt frequency of 10¹³ per second. It leaves out getting away on the far side, and the atom's leaving by easier ways.", "at_100_C": {"r²SCAN+rVV10": -148.9, "HSE06+rVV10": -153.7, "rev-vdW-DF2": -147.6, "RPBE": -148.1, "spread_in_decades": 6.1}, "at_400_C": {"r²SCAN+rVV10": -76.8, "HSE06+rVV10": -79.4, "rev-vdW-DF2": -76.0, "RPBE": -76.3, "spread_in_decades": 3.4}}, "landing_from_above": {"height_A": 2.47, "nearest_neighbours_A": {"C": [2.93, 2.93, 2.97, 2.97, 3.05, 3.09, 3.09]}, "guest_hirshfeld_moment_muB": 0.0, "guest_bader_charge_e": 0.9, "largest_move_of_a_sheet_atom_A": 0.02, "cell_moment_muB": {"r²SCAN+rVV10": 0.0, "HSE06+rVV10": 0.0, "rev-vdW-DF2": 0.0, "RPBE": 0.0}, "work_function_of_the_upper_face_eV": 3.44}, "top_of_the_path": {"height_A": 0.05, "nearest_neighbours_A": {"C": [2.24, 2.38, 2.39, 2.5, 2.54, 2.7, 2.96, 2.97]}, "guest_hirshfeld_moment_muB": 0.03, "guest_bader_charge_e": 0.77, "sheet_bonds_opened": ["C–C from 1.52 to 3.34 Å", "C–C from 1.49 to 4.21 Å"], "largest_move_of_a_sheet_atom_A": 2.08, "cell_moment_muB": {"r²SCAN+rVV10": 1.0, "HSE06+rVV10": 1.0, "rev-vdW-DF2": 0.99, "RPBE": 1.0}, "work_function_of_the_upper_face_eV": 4.34, "energy_of_bending_the_sheet_alone_eV": 10.65}, "path": {"about": "From above to below, in r²SCAN+rVV10, without the finer mesh. Energies count from the landing from above, and the images' include the smearing's entropy.", "steps": [{"minimum_eV": 0.0, "height_A": 2.47, "nearest_neighbours_A": {"C": [2.93, 2.93, 2.97, 2.97, 3.05, 3.09, 3.09]}}, {"hop": "climbed", "top_eV": 11.9, "images_height_A": [2.47, 2.58, 2.46, 2.1, 0.05, -2.32, -2.56, -2.66, -2.47], "images_eV": [0.03, 0.08, 0.65, 8.06, 11.9, 7.69, 0.32, 0.14, 0.03], "images_cell_moment_muB": [0.0, 0.0, 0.0, 1.0, 1.0, 1.0, 0.0, 0.0, 0.0]}, {"minimum_eV": 0.0, "height_A": -2.47, "nearest_neighbours_A": {"C": [2.93, 2.93, 2.97, 2.97, 3.05, 3.09, 3.09]}}], "crosses_this_far_from_the_axis_A": 0.8, "higher_paths_tops_eV": [13.61]}, "structures": {"about": "Cartesian positions in Å, from r²SCAN+rVV10, of the guest and of 24 of the sheet's atoms about its way.", "cell": [[14.728, 0.0, 0.0], [-7.364, 12.755, 0.0], [0.0, 0.0, 14.0]], "empty": ["C -1.27 3.60 0.00", "C -0.17 2.70 0.00", "C 2.36 -2.65 0.00", "C 2.42 -1.20 0.00", "C 2.42 1.20 0.00", "C 3.75 0.69 0.00", "C 1.12 3.37 0.00", "C 2.36 2.65 0.00", "C 3.75 -0.70 0.00", "C -4.77 -1.42 0.00", "C -4.78 1.42 0.00", "C -3.47 0.72 0.00", "C -2.48 -2.90 0.00", "C -1.27 -3.59 0.00", "C -3.48 -0.72 0.00", "C -2.25 -1.50 0.00", "C -2.25 1.50 0.00", "C -2.48 2.90 0.00", "C -0.17 -2.70 0.00", "C 1.12 -3.37 0.00", "C 0.00 0.00 0.00", "C 1.49 0.00 0.00", "C -0.74 1.29 0.00", "C -0.74 -1.29 0.00"], "landing_from_above": ["K -1.77 0.00 2.46", "C -1.27 3.60 0.00", "C -0.17 2.71 0.00", "C 2.36 -2.65 0.00", "C 2.42 -1.20 0.00", "C 2.42 1.20 0.00", "C 3.75 0.70 0.00", "C 1.12 3.37 0.00", "C 2.36 2.65 0.00", "C 3.75 -0.70 0.00", "C -4.78 -1.42 0.00", "C -4.78 1.42 0.00", "C -3.49 0.72 -0.01", "C -2.47 -2.90 0.00", "C -1.27 -3.60 0.00", "C -3.49 -0.72 -0.01", "C -2.25 -1.50 -0.02", "C -2.25 1.50 -0.02", "C -2.47 2.90 0.00", "C -0.17 -2.71 0.00", "C 1.12 -3.37 0.00", "C 0.01 0.00 -0.02", "C 1.49 0.00 0.00", "C -0.74 1.29 -0.01", "C -0.74 -1.29 -0.01"], "top_of_the_path": ["K -0.81 -0.01 0.25", "C -1.37 3.69 -0.29", "C -0.26 2.82 -0.49", "C 2.45 -2.71 0.44", "C 2.63 -1.28 0.44", "C 2.48 1.17 0.40", "C 3.77 0.68 0.04", "C 1.08 3.38 -0.14", "C 2.30 2.64 0.15", "C 3.83 -0.72 0.03", "C -4.88 -1.40 -0.36", "C -4.85 1.47 -0.50", "C -3.55 0.80 -0.65", "C -2.51 -2.87 0.28", "C -1.29 -3.56 0.63", "C -3.62 -0.68 -0.42", "C -2.60 -1.54 -0.08", "C -2.38 1.68 -0.81", "C -2.59 3.03 -0.46", "C -0.05 -2.91 1.01", "C 1.20 -3.49 0.60", "C 0.92 -0.73 1.72", "C 1.81 -0.09 0.86", "C -0.91 1.73 -1.16", "C 0.19 -1.74 1.75"]}, "run_times": ["relaxation with r²SCAN+rVV10 in our DFT code (2 atoms): 4 s on 8 vCPUs (AMD EPYC).", "starting structures, relaxed by the learned potential PET-MAD-S 1.6 (70 atoms): 69 s on 4 vCPUs (AMD EPYC).", "r²SCAN+rVV10 relaxations in our DFT code, with searches for lower electronic states, 8 runs (70 to 71 atoms): 52 to 257 s each on 16 vCPUs (AMD EPYC).", "a search for resting places and paths, by the learned potential PET-MAD-S 1.6 (71 atoms): 825 s on 8 vCPUs (AMD EPYC).", "r²SCAN+rVV10 climbing elastic band in our DFT code, with a search for lower electronic states at its top, 4 runs (71 atoms): 466 to 3,102 s each on 16 vCPUs (AMD EPYC, Intel Xeon).", "single points in our DFT code, with searches for lower electronic states, by r²SCAN+rVV10, rev-vdW-DF2, RPBE, 4 runs (1 to 71 atoms): 30 to 1,274 s each on 16 vCPUs (AMD EPYC, Intel Xeon).", "HSE06+rVV10 single point in our DFT code, started from r²SCAN+rVV10's, with searches for lower electronic states, 2 runs (71 atoms): 24 to 31 s each on one H100.", "single points in our DFT code, with searches for lower electronic states, by r²SCAN+rVV10 (70 atoms): 191 s on 16 vCPUs (Intel Xeon).", "HSE06+rVV10 single point in our DFT code, started from r²SCAN+rVV10's, with searches for lower electronic states, 2 runs (1 to 70 atoms): 16 to 21 s each on one H200.", "r²SCAN+rVV10 relaxation of the solid metal in our DFT code (1 atoms): 9 s on 8 vCPUs (AMD EPYC)."]}